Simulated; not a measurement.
{"formula": "W3Mo", "space_group": "Cm", "property": "relaxed structure and formation energy", "method": {"name": "r²SCAN", "program": "dft", "known_error": "On alloys and other crystals with few anions or none in our tests, it missed measured formation enthalpies by 0.05 eV per atom and volumes by 1.5% on average. Its competing phases and elements may have used one too. Put on one zero, their energies agreed within 0.13 meV per atom in nine of ten, but about one magnetic run in fifty ended in another state."}, "notes": ["A learned potential took the relaxation's first steps, and DFT finished it. No distortion of lower symmetry was looked for, except any that an order of spins or orbitals brings, so the crystal may be unstable against one.", "The values with spin–orbit coupling rest on a further run, with no atom moved. All the others leave it out.", "The hull is built from a list of measured and predicted phases of these elements, in the same method. Most of those were relaxed by a learned potential and then loosely by DFT, which in a few left the potential's cell as it was.", "In our tests the cohesive energies of 22 transition metals missed by 0.4 eV per atom on average, and a compound carries its elements' errors in proportion.", "The states at the Fermi level are averaged over about 0.1 eV.", "A label such as W1 counts that element's sites, in the structure's order.", "The formation energy is relative to bcc W and bcc Mo."], "caution": "Some of these results are doubtful; see the notes after them.", "values": {"formation_energy_eV_per_atom": -0.001, "energy_above_hull_meV_per_atom": 4, "cohesive_energy_eV_per_atom": 7.38, "band_gap_eV": 0.0, "states_at_fermi_level_per_eV_per_atom": 0.39, "unenhanced_sommerfeld_coefficient_mJ_per_K2_per_mol_of_atoms": 0.93, "density_g_per_cm3": 16.96, "volume_Å3_per_atom": 15.85, "magnetic_order": "none", "formation_energy_with_spin_orbit_eV_per_atom": 0.003, "band_gap_with_spin_orbit_eV": 0.0, "states_at_fermi_level_with_spin_orbit_per_eV_per_atom": 0.39, "dimensions_of_bonding": 3, "is_polar": true, "nearest_neighbours_Å": {"Mo–Mo": 2.74, "W–Mo": 2.74}, "neighbours": {"W1, W2 and W7": "3 Mo at 2.74 Å and 11 W (5 at 2.74 to 2.75 and 6 at 3.16 to 3.17 Å)", "W3 and W5": "3 Mo (1 at 2.74 and 2 at 3.16 to 3.17 Å) and 11 W (7 at 2.74 to 2.75 and 4 at 3.16 to 3.17 Å)", "W4 and W8": "5 Mo (3 at 2.74 and 2 at 3.16 to 3.17 Å) and 9 W (5 at 2.74 and 4 at 3.16 to 3.17 Å)", "W6": "5 Mo (1 at 2.74, 2 at 3.16 and 2 at 3.17 Å) and 9 W (7 at 2.74, 1 at 3.16 and 1 at 3.17 Å)", "Mo1": "1 Mo at 2.74 Å and 13 W (7 at 2.74, 3 at 3.16 and 3 at 3.17 Å)", "Mo2": "11 W (5 at 2.74, 3 at 3.16 and 3 at 3.17 Å) and 3 Mo at 2.74 Å", "Mo3 and Mo4": "3 Mo (1 at 2.74 and 2 at 3.16 to 3.17 Å) and 11 W (7 at 2.74 and 4 at 3.16 to 3.17 Å)"}, "lowest_mixture_of_other_formulas": [{"formula": "W7Mo", "space_group": "R-3m", "share_of_atoms": 0.667, "formation_energy_eV_per_atom": -0.003, "structure_is_from": "Alexandria"}, {"formula": "WMo", "space_group": "Pm-3m", "share_of_atoms": 0.333, "formation_energy_eV_per_atom": -0.008, "structure_is_from": "OQMD"}], "energy_above_that_mixture_meV_per_atom": 4}, "structure": {"cell": {"a": 8.951, "b": 8.95, "c": 6.329, "beta": 90}, "sites": [["W", "2a", 0, 0, 0], ["W", "2a", 0.0001, 0, 0.5004], ["W", "2a", 0.2504, 0, 0.2504], ["W", "2a", 0.5004, 0, 0], ["W", "4b", 0.0003, 0.2502, 0.2504], ["W", "4b", 0.0003, 0.2502, 0.75], ["W", "4b", 0.2502, 0.2502, 0], ["W", "4b", 0.2503, 0.2502, 0.5004], ["Mo", "2a", 0.2504, 0, 0.7501], ["Mo", "2a", 0.5003, 0, 0.5004], ["Mo", "2a", 0.7501, 0, 0.2504], ["Mo", "2a", 0.7501, 0, 0.7501]], "relaxed_in": "r²SCAN", "before_relaxation": {"source": "a calculated one from the Alexandria database", "space_group": "Cm", "cell": {"a": 8.996, "b": 8.994, "c": 6.36, "beta": 90}, "sites": [["W", "2a", 0, 0, 0], ["W", "2a", 0, 0, 0.5003], ["W", "2a", 0.2503, 0, 0.2503], ["W", "2a", 0.5003, 0, 0], ["W", "4b", 0.0002, 0.2501, 0.2503], ["W", "4b", 0.0002, 0.2501, 0.75], ["W", "4b", 0.2502, 0.2501, 0], ["W", "4b", 0.2502, 0.2502, 0.5003], ["Mo", "2a", 0.2502, 0, 0.7501], ["Mo", "2a", 0.5002, 0, 0.5002], ["Mo", "2a", 0.7501, 0, 0.2503], ["Mo", "2a", 0.7501, 0, 0.7501]]}}, "notes_on_the_results": {"notes": ["Another structure of this formula, one from OQMD in space group Fm-3m, lies 1 meV per atom below the crystal, which counts as a tie, and has nearly the same volume.", "No lower state came from starting with parallel or opposed spins."]}, "run_times": {"relaxation_and_ground_state": ["The learned potential PET-MAD, first guess at the structure, which DFT may not use (16 atoms): 9 s on 4 vCPUs (Intel Xeon).", "r²SCAN single point, 2 runs (16 atoms): 37 s (128 k-points, light settings) and 44 s (36 k-points, spin-polarised) on 4 vCPUs (AMD EPYC).", "r²SCAN single point, 11 runs (16 atoms): from 19 s (128 k-points, spin-polarised, light settings) to 31 s (360 k-points) on 16 vCPUs (AMD EPYC), summing to 4.6 min.", "r²SCAN relaxation, 2 runs (16 atoms): 26 s (144 k-points, 5 steps) and 53 s (360 k-points, 4 steps) on 16 vCPUs (AMD EPYC).", "r²SCAN single point with band energies (16 atoms, 200 k-points, bands at 242 k-points): 48 s on 16 vCPUs (AMD EPYC).", "r²SCAN single point with density of states (16 atoms, 108 k-points, 864-point k-mesh for the density of states): 39 s on 16 vCPUs (AMD EPYC).", "r²SCAN+SOC single point with density of states (16 atoms, 108 k-points, 864-point k-mesh for the density of states): 2.7 min on 16 vCPUs (AMD EPYC).", "Together these used 2.8 vCPU-hours."]}}